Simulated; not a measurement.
{"formula": "Sr2NF", "space_group": "Fd-3m", "property": "effective masses", "method": {"name": "r²SCAN without spin–orbit coupling or phonons, as the bare bands' conductivity masses, averaged over each edge's carriers at 300 K", "program": "The DFT code and BoltzTraP2 26.3.1"}, "notes": ["The distance to the next band is the least at one k-point, among the states within 0.1 eV of the edge.", "The remaining notes are on the crystal's structure and ground state.", "The gap in r²SCAN is typically 20 to 30% too narrow, by our tests."], "caution": "Some of these results are doubtful; see the notes after them.", "values": {"electron_mass_mₑ": 0.42, "electron_density_of_states_mass_mₑ": 0.41, "effective_density_of_conduction_states_at_300_K_per_cm3": 6.5e+18, "conduction_bottom_at": "Γ", "distance_to_the_next_conduction_band_eV": 0.44, "hole_mass_mₑ": 12, "hole_density_of_states_mass_mₑ": 21, "effective_density_of_valence_states_at_300_K_per_cm3": 2.4e+21, "valence_top_at": "L", "distance_to_the_next_valence_band_eV": 0.0}, "structure": {"origin_choice": 2, "cell": {"a": 10.643}, "sites": [["Sr", "32e", 0.2411, 0.2411, 0.2411], ["N", "16c", 0, 0, 0], ["F", "16d", 0.5, 0.5, 0.5]], "relaxed_in": "r²SCAN", "starting_structure": "a calculated one from the Open Quantum Materials Database"}, "ground_state": {"method": "r²SCAN", "program": "dft", "energy_above_hull_meV_per_atom": 0, "magnetic_order": "none"}, "notes_on_the_results": {"on_the_method": {"known_error": "We have no test on bands as narrow as its holes', whose masses depend strongly on the functional, and whose real carriers often hop as small polarons, while in our tests the electrons' masses of 12 semiconductors were 8% off HSE06's."}}, "run_times": {"this_property": ["r²SCAN single point with band energies, 4 runs (16 atoms, 3×3×3 k-mesh): from 3 s (bands at 2 k-points) to 11 s (bands at 16 k-points) on 4 vCPUs, summing to 25 s.", "r²SCAN single point with band energies, 3 runs (16 atoms, 3×3×3 k-mesh): from 9 s (bands at 85 k-points) to 33 s (bands at 320 k-points) on 16 vCPUs, summing to 71 s.", "BoltzTraP2, band interpolation and Boltzmann transport (16 atoms, 11 bands, 106 irreducible k-points): 10 s on 4 vCPUs (Intel Xeon).", "Together these used 21 vCPU-minutes."]}}